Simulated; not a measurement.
{"property": "core-level binding energies and their shifts (XPS)", "surface": "bare monoclinic HfO₂(-111)", "species": "CF3COOH (trifluoroacetic acid), after a reaction on the surface. It is split into C2F3O2 (bonded to the surface's Hf) and H (bonded to the surface's O). Within the adsorbate 1 O–H bond opened.", "structure_from": "r²SCAN+rVV10 in our DFT code relaxed it, after a search with a learned potential. That search was for the whole adsorbate and met this product on the way, so other products may lie lower, and the barrier to it wasn't calculated. In that functional it lies at -3.11 eV from the clean slab and the free adsorbate.", "series": ["Core levels of the products of the adsorption of the carboxylic acids, RCOOH, on bare monoclinic HfO₂(-111), changing the group R", "Core levels of the products of the adsorption of CF3COOH on bare oxides, changing the oxide", "Core levels of the products of the adsorption of CF3COOH on monoclinic HfO₂(-111), changing how the surface is ended"], "slab": "The slab was cut from the bulk crystal, with 3 trilayers, of which the lowest is held. Its back is bare and relaxed. Here its cell has 74 O, 36 Hf, 2 C, 3 F and H in all, on 1.31 nm², which makes 0.76 of the added species per nm².", "definition": "A binding energy is the energy that takes one electron out of that atom's core shell, with the other electrons relaxed and the nuclei held, as in the main line of an X-ray photoelectron spectrum (XPS). It counts from the clean face's vacuum level, with the substrate's own lines held where they are on the clean face, as spectra are aligned in practice. A measured spectrum counts from the sample's Fermi level, and so lies several eV lower, so it's the distances between the lines here, the substrate's included, that compare with one. A shift is this line less the other, so that a positive one is a higher binding energy. Its initial-state part is the change in the depth of the shell's Kohn–Sham level without a hole, and its final-state part is the rest, which is negative where the hole is better screened. Satellites, multiplets and vibrations are left out.", "method": "Plane-wave PAW DFT in VASP 6.6.1, in r²SCAN, HSE06 and PBEsol, all on that one structure, with a cutoff of 450 eV, real-space projectors, Gaussian smearing of 0.05 eV, the Γ point, and the Coulomb kernel cut off across the vacuum. The PAW files are O, Hf_sv_GW, C, F and H. Each energy is the difference of two self-consistent total energies, with and without the hole (ΔSCF). The hole is spherical and has no spin, and the rest of the core is frozen. The runs have no spin. The electron leaves the slab. Our own classical correction turns the thin slab, with a hole in every cell, into a thick solid with one hole. It treats the hole as a charge in a layered dielectric (after Komsa and Pasquarello, Phys. Rev. Lett. 110, 095505, 2013), whose permittivity is the slab's own answer to a field in r²SCAN. With a hole the bands' fillings are held, with few or no empty bands, so VASP's warnings of too few bands and of their order are expected. The energy is minimised until a step gains under 3 meV, or for at most 16 steps (twice, if those still gain over 30), in PBEsol from the ground state's orbitals, and then in each other functional from the last one's. That aims at the state which grows out of the ground state, though where the hole pulls an empty level down, electrons can drift into it. Charges are Bader's, from critic2, and count the hole's own. They're only a rough guide to a shift, since a hole makes its atom's basin swell, and the border between two atoms of one element moves easily. So a species' gain of Bader electrons overstates what the hole draws from the slab, most of all where its atom is bonded to the surface. A bond here is a distance within about 0.4 Å of the sum of two covalent radii.", "scale": "The calculation gives only differences, so each functional is made to match one measured line of each element, which no shift depends on: O 1s at 539.9 eV in H2O gas (as given by Ozaki et al., 2016); F 1s at 694.31 eV in HF gas (as given by Beach, 1985); C 1s at 290.84 eV in CH4 gas (as given by Wang and Chong, 2025); Hf 4f7/2 at 14.2 eV from the Fermi level in hafnium (as given by the X-Ray Data Booklet), with HSE06 made to match r²SCAN on HfCl4 gas instead. ", "known_errors": "Our lab check was on OH, water and small molecules on oxides, half of them on TiO₂. r²SCAN missed 14 measured shifts between two lines of one element in one sample by 0.30 eV on average, or 11% of their mean size (HSE06 by 0.31 eV and PBEsol by 0.29 eV), and by 1.1 at most, and had the right sign in 14 of the 14 of 0.2 eV or more. It missed 4 distances between lines of unlike elements by 0.34 eV on average, or 0.16% (HSE06 by 0.26 eV and PBEsol by 0.53 eV), and by 0.5 at most. That met our own marks. It had no case like this one, with such a species on this sort of substrate, so these values' errors may be larger. A transition metal's own line in a compound is less sure: r²SCAN missed 6 measured shifts of Ti, Cr, Fe and Co between gases by 0.45 eV on average, or 18% (HSE06 by 0.30 eV). The scale of Hf is set in a metallic crystal, and carries over to other materials less well. On such scales r²SCAN's binding energies of gases were off from measurements by -0.1 to +0.1 eV for Sn, -1.2 to -0.3 eV for Ti, -1.1 to -0.3 eV for Cr, +0.3 to +0.4 eV for Fe and +0.2 to +0.9 eV for Co (at most 0.3%), and no other element was tested. A distance between such a line and another element's has that error too, and shifts between like compounds should be surer. On the molecules by which we chose the PAW files, r²SCAN's shifts differed on average from those of all-electron PySCF, whose whole core relaxes, by 0.03 eV for O (2%; 8 molecules; 0.05 eV in the final-state part alone), 0.03 eV for F (3%; 8 molecules; 0.01 eV in the final-state part alone), 0.05 eV for C (1%; 10 molecules; 0.03 eV in the final-state part alone) and 0.04 eV for Hf (2%; 3 molecules; 0.25 eV in the final-state part alone). In tests on a few insulators and semiconductors, a line moved by 0.03 eV on average and 0.16 at most with the holes twice as far apart, at the same coverage (21 holes, in PBEsol); by 0.03 eV on average and 0.10 at most with a thicker slab (9 holes, in PBEsol); by 0.01 eV on average and 0.08 at most with a finer k-mesh (15 holes, in PBEsol); by 0.03 eV on average and 0.13 at most with a cutoff of 600 eV and exact projectors (9 holes, in r²SCAN). Between our thin slabs of one compound, the distance of the substrate's own lines from each other varies by up to about 0.4 eV (0.7 in SrTiO₃). No shift of a surface species from a free molecule was checked against measurements, and such a one also has the error of the face's vacuum level. The lines are for this coverage, and include the field of the species in the other cells. In three PBEsol tests outside metals, a quarter of the coverage moved a line by 0.14 to 0.37 eV, or 14 to 27% of the species' change to the vacuum level. A line also depends on its structure: bonds 0.02 Å shorter moved one molecule's Hf 4f by 0.22 eV.", "substrate": {"about": "Its own lines are of a hole on one atom near the clean slab's middle, which is only 4 Å under its outermost atoms, moved by their initial-state shifts to the mean of that element's atoms there.", "binding_energy_eV": {"Hf 4f7/2": {"r²SCAN": 21.57, "HSE06": 21.54, "PBEsol": 21.24}, "O 1s": {"r²SCAN": 535.48, "HSE06": 535.48, "PBEsol": 535.65}}, "standard_deviation_of_those_atoms'_levels_in_r²SCAN_eV": {"Hf": 0.1, "O": 0.33}, "electronic_permittivity_in_the_slab's_middle_in_r²SCAN": 4.5, "change_of_the_vacuum_level_from_the_clean_face's_in_r²SCAN_eV": 0.15}, "lines": [{"line": "O 1s", "atom": "O1", "which_is": "O in C2F3O2, bonded to C, and to Hf of the surface", "atoms_like_it_with_itself": 2, "bond_lengths_ang": {"C": [1.24], "surface Hf": [2.2]}, "height_over_the_clean_face's_outermost_heavy_atom_ang": 0.9, "binding_energy_eV": {"r²SCAN": 537.71, "HSE06": 537.7, "PBEsol": 537.72}, "shifts": [{"from": "the substrate's own line", "eV": {"r²SCAN": 2.23, "HSE06": 2.22, "PBEsol": 2.06}, "initial-state_part_in_r²SCAN_eV": 1.06, "final-state_part_in_r²SCAN_eV": 1.17}, {"from": "free CF3COOH's O bonded to C", "eV": {"r²SCAN": -1.75, "HSE06": -1.79, "PBEsol": -1.77}, "initial-state_part_in_r²SCAN_eV": 0.12, "final-state_part_in_r²SCAN_eV": -1.87}], "in_r²SCAN": {"bader_charge_without_and_with_the_hole_e": [-1.22, -0.71], "species'_gain_of_bader_electrons_with_the_hole": 0.21, "range_of_the_like_atoms'_initial-state_shifts_from_this_one_eV": [0.0, 0.08], "correction_for_the_hole's_images_already_included_eV": 2.51}}, {"line": "F 1s", "atom": "F2", "which_is": "F in C2F3O2, bonded to C", "atoms_like_it_with_itself": 3, "bond_lengths_ang": {"C": [1.33]}, "height_over_the_clean_face's_outermost_heavy_atom_ang": 2.7, "binding_energy_eV": {"r²SCAN": 693.21, "HSE06": 693.27, "PBEsol": 693.16}, "shifts": [{"from": "free CF3COOH's F bonded to C", "eV": {"r²SCAN": -1.36, "HSE06": -1.35, "PBEsol": -1.38}, "initial-state_part_in_r²SCAN_eV": -0.35, "final-state_part_in_r²SCAN_eV": -1.01}], "in_r²SCAN": {"bader_charge_without_and_with_the_hole_e": [-0.66, 0.08], "species'_gain_of_bader_electrons_with_the_hole": 0.11, "correction_for_the_hole's_images_already_included_eV": 2.85}}, {"line": "C 1s", "atom": "C3", "which_is": "C in C2F3O2, bonded to 2 O and C", "atoms_like_it_with_itself": 1, "bond_lengths_ang": {"O": [1.24, 1.26], "C": [1.55]}, "height_over_the_clean_face's_outermost_heavy_atom_ang": 1.3, "doubt": "Its energy was slow to settle, probably as electrons drifted into a level that the hole pulls down. So every functional's value may include some or all of that transfer, and a measured line may be split, or lie higher. ", "binding_energy_eV": {"r²SCAN": 294.27, "HSE06": 294.66, "PBEsol": 294.06}, "shifts": [{"from": "free CF3COOH's C bonded to 2 O and C", "eV": {"r²SCAN": -2.13, "HSE06": -1.99, "PBEsol": -2.18}, "initial-state_part_in_r²SCAN_eV": -0.05, "final-state_part_in_r²SCAN_eV": -2.08}], "in_r²SCAN": {"bader_charge_without_and_with_the_hole_e": [1.78, 0.58], "species'_gain_of_bader_electrons_with_the_hole": 0.34, "correction_for_the_hole's_images_already_included_eV": 2.51}}, {"line": "C 1s", "atom": "C4", "which_is": "C in C2F3O2, bonded to 3 F and C", "atoms_like_it_with_itself": 1, "bond_lengths_ang": {"F": [1.33, 1.33, 1.35], "C": [1.55]}, "height_over_the_clean_face's_outermost_heavy_atom_ang": 2.7, "binding_energy_eV": {"r²SCAN": 297.53, "HSE06": 297.81, "PBEsol": 297.3}, "shifts": [{"from": "free CF3COOH's C bonded to 3 F and C", "eV": {"r²SCAN": -1.61, "HSE06": -1.57, "PBEsol": -1.62}, "initial-state_part_in_r²SCAN_eV": -0.41, "final-state_part_in_r²SCAN_eV": -1.2}], "in_r²SCAN": {"bader_charge_without_and_with_the_hole_e": [1.9, 0.94], "species'_gain_of_bader_electrons_with_the_hole": 0.15, "correction_for_the_hole's_images_already_included_eV": 2.81}}, {"line": "Hf 4f7/2", "atom": "Hf5", "which_is": "surface Hf bonded to 6 O, and to O of the species", "atoms_like_it_with_itself": 2, "bond_lengths_ang": {"O": [2.05, 2.12, 2.14, 2.17, 2.17, 2.2], "species O": [2.19]}, "height_over_the_clean_face's_outermost_heavy_atom_ang": -1.4, "binding_energy_eV": {"r²SCAN": 21.6, "HSE06": 21.59, "PBEsol": 21.26}, "shifts": [{"from": "the substrate's own line", "eV": {"r²SCAN": 0.03, "HSE06": 0.05, "PBEsol": 0.02}, "initial-state_part_in_r²SCAN_eV": -0.06, "final-state_part_in_r²SCAN_eV": 0.09}], "in_r²SCAN": {"bader_charge_without_and_with_the_hole_e": [2.65, 2.8], "range_of_the_like_atoms'_initial-state_shifts_from_this_one_eV": [0.0, 0.16], "correction_for_the_hole's_images_already_included_eV": 2.21}}, {"line": "O 1s", "atom": "O6", "which_is": "surface O bonded to H and 2 Hf", "atoms_like_it_with_itself": 1, "bond_lengths_ang": {"H": [0.96], "Hf": [2.15, 2.22]}, "height_over_the_clean_face's_outermost_heavy_atom_ang": 0.1, "binding_energy_eV": {"r²SCAN": 537.15, "HSE06": 537.15, "PBEsol": 537.17}, "shifts": [{"from": "the substrate's own line", "eV": {"r²SCAN": 1.66, "HSE06": 1.67, "PBEsol": 1.52}, "initial-state_part_in_r²SCAN_eV": 0.49, "final-state_part_in_r²SCAN_eV": 1.17}], "in_r²SCAN": {"bader_charge_without_and_with_the_hole_e": [-1.29, -0.85], "correction_for_the_hole's_images_already_included_eV": 2.32}}], "agreement_of_the_functionals": {"shifts_whose_sign_they_agree_on": 6, "shifts_whose_sign_they_disagree_on": 0, "other_shifts_within_0.1_eV_of_zero_in_one_or_more": 1, "their_mean_span": "0.09 eV, or 6% of the shifts' mean size"}, "clean_face's_top_atoms'_binding_energies_in_r²SCAN_eV": ["O bonded to 2 Hf, 0.0 Å deep: 534.35", "Hf bonded to 6 O, 1.4 Å deep: 21.67", "O bonded to 3 Hf, 0.5 Å deep: 535.17", "Hf bonded to 7 O, 1.4 Å deep: 21.33", "O bonded to 4 Hf, 2.2 Å deep: 535.37", "O bonded to 3 Hf, 1.0 Å deep: 535.04", "O bonded to 3 Hf, 2.5 Å deep: 535.28"], "structure": {"about": "In Å, with z along the outward normal. The atoms with lines are numbered, and the rest of the species and the slab's nearest atoms follow.", "cell_ang": [[11.87, 0.0, 0.0], [-4.945, 11.033, 0.0], [0.0, 0.0, 23.0]], "atoms": ["O1 0.00 0.00 0.00", "F2 2.71 1.13 1.75", "C3 1.19 -0.05 0.36", "C4 1.52 0.53 1.75", "Hf5 2.30 -1.33 -2.29", "O6 0.65 -4.39 -0.84", "O 2.17 -0.55 -0.25", "F 1.56 -0.48 2.64", "F 0.61 1.41 2.15", "H 0.45 -5.08 -0.19", "O 0.37 -1.95 -2.02", "O 3.54 0.21 -3.06", "O 2.70 -3.35 -2.85", "Hf -0.97 -3.51 -1.93", "O 1.11 0.48 -2.49", "O 4.29 -1.81 -1.58", "O 1.94 -1.44 -4.45", "Hf -0.83 -0.11 -2.03", "Hf 1.81 -5.30 -2.49", "O 0.05 -4.39 -3.40", "O 0.56 -6.87 -1.96", "O -1.44 2.01 -1.52", "O -2.07 -5.40 -1.45", "O -2.05 -1.72 -1.40", "O 3.57 -5.36 -1.39", "O 1.28 2.82 -0.96", "Hf 3.07 -3.25 -4.96", "Hf 3.22 0.16 -5.19", "Hf 2.39 2.09 -2.43", "Hf 5.38 0.12 -1.83", "O 4.24 2.02 -1.41", "Hf 4.79 -3.79 -2.09", "O 4.36 -1.68 -5.12"]}, "run_times": ["the ground state of a slab in VASP, in PBEsol and then r²SCAN and then HSE06, with its answer to a field (116 atoms): 4,535 s on 16 vCPUs (AMD EPYC).", "a core hole of a slab in VASP, in PBEsol and then r²SCAN and then HSE06, 6 runs (116 atoms): 1,963 to 3,345 s each on 16 vCPUs (AMD EPYC, Intel Xeon)."]}